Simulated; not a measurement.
{"formula": "CoPt5Bi", "space_group": "P4/mmm", "property": "relaxed structure and formation energy", "method": {"name": "r²SCAN", "program": "dft", "known_error": "On magnetic metals in our tests, it missed measured formation enthalpies by 0.08 eV per atom and volumes by 2% on average. Its competing phases and elements may have used any of our builds. Put on one zero, their energies agreed within 0.13 meV per atom in nine of ten, but about one magnetic run in fifty ended in another state."}, "notes": ["A learned potential took the relaxation's first steps, and DFT finished it. No distortion of lower symmetry was looked for, except any that an order of spins or orbitals brings, so the crystal may be unstable against one.", "The values with spin–orbit coupling rest on a further run, with no atom moved and the spins started along c. All the others leave it out. In our tests on four compounds of Pb, formation energies lay 0.12 eV per atom below measured enthalpies on average without the coupling, and 0.03 below with it.", "The hull is built from a list of measured and predicted phases of these elements, in the same method. Most of those were relaxed by a learned potential and then loosely by DFT, which in a few left the potential's cell as it was.", "In our tests the cohesive energies of 22 transition metals missed by 0.4 eV per atom on average, and a compound carries its elements' errors in proportion.", "Without spin–orbit coupling, which lowers free atoms of Tl, Pb, Bi and Po, the cohesive energy is too high.", "The states at the Fermi level are averaged over about 0.1 eV.", "A label such as Pt1 counts that element's sites, in the structure's order.", "Our list of phases has no other structure of this formula, so none was compared.", "r²SCAN puts the magnetic metals Cr, Fe and Co too low in energy beside many of their compounds, so one that has been made can seem unstable, most of all where that element is among its competing phases. In our tests, the formation energies of CoSb, Co₂P, Zr₂Co, HfCo₂, FeGe, FeSi and Cr₃Si lay about 0.1 to 0.2 eV per atom above measured ones, but those of Pt's alloys with Cr or Fe (CrPt₃, FePt, FePt₃ and Fe₃Pt) lay about as far below.", "r²SCAN can give a metal moments that are too large, or that the real one lacks, and can choose the wrong order."], "values": {"formation_energy_eV_per_atom": -0.093, "energy_above_hull_meV_per_atom": 67, "cohesive_energy_eV_per_atom": 5.15, "band_gap_eV": 0.0, "states_at_fermi_level_per_eV_per_atom": 0.6, "unenhanced_sommerfeld_coefficient_mJ_per_K2_per_mol_of_atoms": 1.41, "density_g_per_cm3": 17.06, "volume_Å3_per_atom": 17.28, "magnetic_order": "antiferromagnetic", "kind_of_order_is_decided_in_this_method": true, "net_moment_μB_per_formula_unit": 0.0, "formation_energy_with_spin_orbit_eV_per_atom": -0.036, "band_gap_with_spin_orbit_eV": 0.0, "states_at_fermi_level_with_spin_orbit_per_eV_per_atom": 0.61, "dimensions_of_bonding": 3, "is_polar": false, "nearest_neighbours_Å": {"Co–Pt": 2.73, "Pt–Pt": 2.73, "Pt–Bi": 2.85}, "neighbours": {"Co": "12 Pt (8 at 2.73 and 4 at 2.75 Å) [cuboctahedron]", "Pt1": "8 Pt at 2.73 Å and 4 Co at 2.75 Å [cuboctahedron]", "Pt2": "2 Co at 2.73 Å, 6 Pt (2 at 2.73 and 4 at 2.75 Å) and 2 Bi at 2.85 Å", "Bi": "8 Pt at 2.85 Å"}, "shortest_distances_of_other_pairs_Å": {"Co–Co": 3.9, "Bi–Bi": 3.9}, "lowest_mixture_of_other_formulas": [{"formula": "Co2Pt7", "space_group": "Fmmm", "share_of_atoms": 0.571, "formation_energy_eV_per_atom": -0.123, "structure_is_by_analogy": true}, {"formula": "PtBi", "space_group": "P6_3/mmc", "share_of_atoms": 0.286, "formation_energy_eV_per_atom": -0.277, "structure_is_from": "the Materials Project"}, {"formula": "CoPt8", "space_group": "I4/mmm", "share_of_atoms": 0.143, "formation_energy_eV_per_atom": -0.078, "structure_is_from": "OQMD"}], "energy_above_that_mixture_meV_per_atom": 67}, "structure": {"cell": {"a": 3.896, "c": 7.97}, "sites": [["Co", "1a", 0, 0, 0], ["Pt", "1c", 0.5, 0.5, 0], ["Pt", "4i", 0, 0.5, 0.2398], ["Bi", "1d", 0.5, 0.5, 0.5]], "relaxed_in": "r²SCAN", "before_relaxation": {"source": "a calculated one from the Alexandria database", "space_group": "P4/mmm", "cell": {"a": 3.895, "c": 8.163}, "sites": [["Co", "1a", 0, 0, 0], ["Pt", "1c", 0.5, 0.5, 0], ["Pt", "4i", 0, 0.5, 0.2369], ["Bi", "1d", 0.5, 0.5, 0.5]]}}, "notes_on_the_results": {"notes": ["The formation energy is relative to ferromagnetic fcc Co (lower in r²SCAN than its usual form), fcc Pt and rhombohedral Bi."]}, "run_times": {"relaxation_and_ground_state": ["The learned potential PET-OMat, first guess at the structure, which DFT may not use (7 atoms): 8 s on 4 vCPUs (AMD EPYC).", "r²SCAN single point, 11 runs: from 9 s (7 atoms, 72 k-points, spin-polarised) to 40 s (7 atoms, 810 k-points, spin-polarised) on 4 vCPUs, summing to 4.1 min.", "r²SCAN single point, 4 runs (14 atoms, spin-polarised): from 13 s (150 k-points, light settings) to 39 s (400 k-points) on 16 vCPUs (AMD EPYC), summing to 85 s.", "r²SCAN relaxation, 4 runs (spin-polarised): from 12 s (7 atoms, 294 k-points, 5 steps) to 48 s (14 atoms, 400 k-points, 4 steps) on 16 vCPUs (AMD EPYC), summing to 1.8 min.", "r²SCAN single point with band energies (14 atoms, 400 k-points, bands at 111 k-points, spin-polarised): 33 s on 16 vCPUs (AMD EPYC).", "r²SCAN single point with density of states (14 atoms, 98 k-points, 784-point k-mesh for the density of states, spin-polarised): 16 s on 16 vCPUs (AMD EPYC).", "r²SCAN+SOC single point with density of states (14 atoms, 98 k-points, 784-point k-mesh for the density of states): 81 s on 16 vCPUs (AMD EPYC).", "Together these used 1.7 vCPU-hours."]}}